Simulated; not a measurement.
{"formula": "Hf2CuAl3", "space_group": "Cm", "property": "electric field gradients and quadrupole couplings", "method": {"name": "r²SCAN", "program": "dft", "known_error": "In our tests on 74 crystals, 83 quadrupole couplings of various elements lay typically 10% from the measured ones, and within 25% four times in five, though small ones can be far off."}, "notes": ["The gradients are for atoms at rest. Vzz is the tensor's principal value of largest size. A coupling is the size of eQVzz/h, for the isotope's tabulated quadrupole moment Q (Stone, IAEA, INDC(NDS)-0833, 2021). A site's number counts its element's sites in the structure's order.", "Spin–orbit coupling is left out, which can move the gradients at and beside Hf. In our tests it moved some heavy elements' by next to nothing, and Bi's in Bi₂Se₃ by over half."], "caution": "Some of these results are doubtful; see the notes after them.", "structure": {"cell": {"a": 9.763, "b": 4.279, "c": 6.3, "beta": 129.89}, "sites": [["Hf", "2a", 0, 0, 0], ["Hf", "2a", 0.0492, 0, 0.5441], ["Cu", "2a", 0.3544, 0, 0.5576], ["Al", "2a", 0.359, 0, 0.1368], ["Al", "2a", 0.6748, 0, 0.9347], ["Al", "2a", 0.6998, 0, 0.4206]], "relaxed_in": "r²SCAN", "starting_structure": "a guess, made by putting other elements into another crystal's structure, and relaxing or resizing it with learned potentials"}, "values": {"sites": {"Hf1": {"Vzz_1e21_V_per_m2": -25.8, "asymmetry": 0.24, "isotope": "177Hf", "quadrupole_coupling_size_MHz": 2105, "highest_NQR_line_MHz": 449}, "Hf2": {"Vzz_1e21_V_per_m2": -27.0, "asymmetry": 0.06, "isotope": "177Hf", "quadrupole_coupling_size_MHz": 2201, "highest_NQR_line_MHz": 471}, "Cu": {"Vzz_1e21_V_per_m2": 1.09, "asymmetry": 0.88, "Vzz_axis": "at 37° to its shortest bond (to Al)", "isotope": "63Cu", "quadrupole_coupling_size_MHz": 5.78, "highest_NQR_line_MHz": 3.24}, "Al1": {"Vzz_1e21_V_per_m2": 1.25, "asymmetry": 0.13, "isotope": "27Al", "quadrupole_coupling_size_MHz": 4.44, "highest_NQR_line_MHz": 1.33}, "Al2": {"Vzz_1e21_V_per_m2": 1.51, "asymmetry": 0.3, "isotope": "27Al", "quadrupole_coupling_size_MHz": 5.34, "highest_NQR_line_MHz": 1.57}, "Al3": {"Vzz_1e21_V_per_m2": 2.3, "asymmetry": 0.49, "isotope": "27Al", "quadrupole_coupling_size_MHz": 8.15, "highest_NQR_line_MHz": 2.34}}}, "ground_state": {"method": "r²SCAN", "program": "dft", "energy_above_hull_meV_per_atom": 56, "magnetic_order": "none"}, "notes_on_the_results": {"notes": ["By Löwdin's projections, Cu's d orbitals hold 9.66 electrons, and dxy + dx²−y² − (dxz + dyz)/2 − dz² is −0.02, with z along the axis of Vzz. These counts move charge from anions to cations, so they compare only between sites with like neighbours, and to about 0.03 electron. A positive imbalance makes Vzz more positive, but uneven p orbitals, which aren't counted, often outweigh it.", "At Hf1, Hf2, Al1, Al2 and Al3, a coarser mesh of k-points may change the gradient by up to a quarter, or by 0.04 × 10²¹ V/m² where it is small.", "Where the asymmetry is near 1, Vzz's sign and axis say little.", "The remaining notes are on the crystal's structure and ground state.", "The crystal lies 56 meV per atom above another structure of this formula, one from the Materials Project in space group R-3m."]}, "run_times": {"this_property": ["r²SCAN single point with electric field gradients, 2 runs (6 atoms): 27 s (2,112 k-points) and 38 s (4,160 k-points) on 16 vCPUs.", "r²SCAN single point (6 atoms, 864 k-points): 74 s on 4 vCPUs (Intel Xeon).", "Together these used 22 vCPU-minutes."]}}